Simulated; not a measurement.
{"formula": "NbB", "space_group": "Cmcm", "property": "the elastic constants, and the bulk, shear and Young's moduli, in HSE06+D3", "method": {"name": "small strains in HSE06, starting from the crystal as relaxed in HSE06+D3", "program": "dft", "run_in": "HSE06+D3", "as_run": ["The DFT code strained the relaxed crystal in HSE06+D3. Its stresses are corrected for a coarse k-mesh by runs of r²SCAN+rVV10. r²SCAN has next to no gap there, so that correction is rough."], "in_general": "The crystal is relaxed in HSE06, with D3 dispersion if its ground state is in HSE06+D3 or has layers, chains or molecules, and strained slightly along each independent direction, in its magnetic order. Each cell's atoms are relaxed on a coarse k-mesh, and r²SCAN's change of stress on a fine one corrects for that, except in magnetic, correlated or nearly gapless insulators. The moduli are Hill's means at 0 K. The DFT code relaxes the crystal and each strained cell's atoms, and gives the stresses. Our own scripts combine them and fit the constants."}, "caution": "Some of these results are doubtful; see the notes after them.", "structure": {"cell": {"a": 3.24, "b": 8.6, "c": 3.122}, "sites": [["Nb", "4c", 0, 0.1457, 0.25], ["B", "4c", 0, 0.4408, 0.25]], "relaxed_in": "HSE06+D3", "starting_structure": "a measured one from the Crystallography Open Database"}, "values": {"bulk_modulus_in_HSE06+D3_in_GPa": 307, "shear_modulus_in_HSE06+D3_in_GPa": 244, "Young's_modulus_in_HSE06+D3_in_GPa": 580}, "notes_on_the_results": {"notes": ["The DFT code strained the relaxed crystal in HSE06+D3. Its stresses are corrected for a coarse k-mesh by runs of r²SCAN+rVV10. r²SCAN has next to no gap there, so that correction is rough.", "Elastic constants in GPa (atoms relaxed under strains of about 2%, x along a and y in the plane of a and b): C₁₁ = 567, C₁₂ = 155, C₁₃ = 187, C₂₂ = 634, C₂₃ = 128, C₃₃ = 625, C₄₄ = 230, C₅₅ = 297, C₆₆ = 253.", "A polycrystal, by Hill's mean: bulk modulus 307 GPa, shear modulus 244 GPa, Young's modulus 580 GPa, Poisson's ratio 0.19.", "With 768 k-points on the coarse mesh in place of 600, the bulk and shear moduli are 307 and 244 GPa, and single strains' stiffnesses move by up to 1%.", "Held at the hybrid's lattice and not its own, and with its atoms relaxed, r²SCAN+rVV10 gives a bulk modulus of 330 GPa and a shear modulus of 239 GPa."], "on_the_method": {"caveats": ["With 768 k-points on the coarse mesh in place of 600, the bulk and shear moduli are 307 and 244 GPa, and single strains' stiffnesses move by up to 1%."]}}, "run_times": {"this_calculation": ["r²SCAN+rVV10 relaxation in a fixed cell for the elastic constants, 7 runs (4 atoms, 12,696 k-points): from 20 s to 66 s (both of those: 4 steps) on 16 vCPUs (AMD EPYC), summing to 6.0 min.", "HSE06+D3 relaxation in a fixed cell for the elastic constants, 6 runs (4 atoms, 600 k-points): from 88 s (4 steps) to 5.4 min (5 steps) on 16 vCPUs (AMD EPYC), summing to 21 min.", "r²SCAN+rVV10 single point for the elastic constants, 12 runs (4 atoms): from 3 s (600 k-points) to 16 s (768 k-points) on 4 vCPUs, summing to 63 s.", "r²SCAN+rVV10 single point for the elastic constants, 6 runs (4 atoms, 12,696 k-points): 9 to 17 s each on 16 vCPUs, summing to 76 s.", "HSE06+D3 single point for the elastic constants, 6 runs (4 atoms, 768 k-points): 42 s to 2.3 min each on 16 vCPUs, summing to 8.2 min.", "Together these used 9.9 vCPU-hours."]}}